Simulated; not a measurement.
{"formula": "LaMgPd", "space_group": "P-62m", "property": "phonon spectrum", "method": {"name": "harmonic phonons by finite displacements in r²SCAN", "program": "The DFT code for the forces and phonopy 4.13 for the interpolation, with our own scripts for the force constants and sums", "known_error": "In our tests on crystals that r²SCAN makes metals without moments, the entropy at 298 K was typically 2% from the measured one and at worst 13% too low (13 crystals), the highest optical frequency at Γ, without any longitudinal shift, typically 4% and at worst 14% (14), and the zone's boundary wasn't tested."}, "notes": ["The force constants are from frozen waves at 6 distinct wavevectors, on a superlattice that is at least 15 Å across.", "The electrons are smeared by 0.15 eV, which weakens any anomaly that comes from the Fermi surface.", "The sums over the modes are given whether or not the crystal survives to each temperature, and leave out anharmonicity, thermal expansion and the electrons' part.", "The k-points can move a metal's low modes far: in our tests a denser mesh raised one by half in one metal, and made a large imaginary one real in another.", "An instability that the Fermi surface causes between the calculated wavevectors could be missed, as could a weak one to a uniform strain.", "The Debye temperature is that of a Debye spectrum with the same mean frequency, and can lie far from the usual one, which rests on the sound waves.", "The dispersion's lines are in the reciprocal axes of the conventional cell, and run from Γ up to the wave that doubles the primitive cell. A point with * is interpolated, which is least sure for the lowest branches, and can make a real mode imaginary."], "structure": {"cell": {"a": 7.764, "c": 4.145}, "sites": [["La", "3f", 0.4181, 0, 0], ["Mg", "3g", 0.7673, 0, 0.5], ["Pd", "1a", 0, 0, 0], ["Pd", "2d", "1/3", "2/3", 0.5]], "relaxed_in": "r²SCAN", "starting_structure": "a calculated one from the Materials Project"}, "values": {"has_imaginary_modes": false, "highest_frequency_cm-1": 264, "optical_frequencies_at_gamma_cm-1": [68, 68, 78, 78, 81, 81, 82, 82, 83, 87, 87, 88, 92, 104, 110, 189, 196, 196, 218, 218, 220, 220, 230, 264], "frequencies_at_zone_boundary_cm-1": {"M": [40, 45, 52, 53, 64, 70, 73, 75, 76, 76, 84, 87, 88, 90, 95, 97, 100, 107, 186, 188, 196, 219, 222, 222, 225, 226, 259], "L": [48, 48, 65, 66, 66, 67, 67, 73, 77, 79, 82, 84, 92, 93, 94, 103, 104, 106, 186, 188, 192, 206, 209, 218, 223, 225, 252], "A": [52, 52, 66, 66, 69, 69, 70, 70, 72, 88, 89, 89, 94, 94, 94, 95, 108, 110, 183, 183, 184, 212, 212, 219, 225, 225, 253]}, "dispersion_cm-1": {"(ζ, 0, 0)": {"ζ = 0": [0, 0, 0, 68, 68, 78, 78, 81, 81, 82, 82, 83, 87, 87, 89, 92, 104, 110, 189, 196, 196, 218, 218, 220, 220, 230, 264], "ζ = 1/4*": [21, 27, 43, 61, 68, 72, 73, 76, 78, 83, 84, 87, 87, 88, 91, 92, 107, 107, 188, 192, 196, 218, 220, 221, 222, 229, 262], "ζ = 1/2": [40, 45, 52, 53, 64, 70, 73, 75, 76, 76, 84, 87, 88, 90, 95, 97, 100, 107, 186, 188, 196, 219, 222, 222, 225, 226, 259]}, "(ζ, ζ, 0)": {"ζ = 0": [0, 0, 0, 68, 68, 78, 78, 81, 81, 82, 82, 83, 87, 87, 89, 92, 104, 110, 189, 196, 196, 218, 218, 220, 220, 230, 264], "ζ = 1/3*": [40, 52, 52, 58, 58, 63, 75, 75, 80, 80, 82, 82, 95, 95, 96, 97, 100, 100, 187, 191, 191, 221, 221, 224, 224, 226, 258], "ζ = 1/2": [40, 45, 52, 53, 64, 70, 73, 75, 76, 76, 84, 87, 88, 90, 95, 97, 100, 107, 186, 188, 196, 219, 222, 222, 225, 226, 259]}, "(0, 0, ζ)": {"ζ = 0": [0, 0, 0, 68, 68, 78, 78, 81, 81, 82, 82, 83, 87, 87, 89, 92, 104, 110, 189, 196, 196, 218, 218, 220, 220, 230, 264], "ζ = 1/4": [40, 40, 67, 67, 69, 74, 74, 79, 79, 80, 82, 82, 85, 87, 87, 98, 105, 108, 187, 192, 192, 216, 216, 223, 223, 224, 260], "ζ = 1/2": [52, 52, 66, 66, 69, 69, 70, 70, 72, 88, 89, 89, 94, 94, 94, 95, 108, 110, 183, 183, 184, 212, 212, 219, 225, 225, 253]}}, "density_of_states": {"bin_width_cm-1": 20, "percent_of_modes": [0, 2, 8, 23, 24, 9, 0, 0, 0, 11, 7, 11, 3, 1]}, "mean_frequency_cm-1": 123, "mean_frequency_by_element_cm-1": {"La": 85, "Mg": 205, "Pd": 80}, "debye_temperature_of_the_mean_frequency_K": 236, "widest_gap_cm-1": 73, "branch_groups": [{"branches": 18, "range_cm-1": [0, 110], "kinetic_energy_percent": {"Pd": 49, "La": 48}}, {"branches": 3, "range_cm-1": [183, 196], "kinetic_energy_percent": {"Mg": 93}}, {"branches": 5, "range_cm-1": [206, 230], "kinetic_energy_percent": {"Mg": 93}}, {"branches": 1, "range_cm-1": [252, 264], "kinetic_energy_percent": {"Mg": 96}}], "zero_point_energy_meV_per_atom": 22.9, "vibrational_free_energy_meV_per_atom": {"50 K": 22, "100 K": 15, "200 K": -12, "298 K": -50, "600 K": -211, "1000 K": -485}, "vibrational_entropy_J_per_K_mol_atoms": {"50 K": 7.2, "100 K": 17.9, "200 K": 32.7, "298 K": 42.1, "600 K": 59.2, "1000 K": 71.8}, "isochoric_heat_capacity_J_per_K_mol_atoms": {"50 K": 11.8, "100 K": 18.9, "200 K": 23.0, "298 K": 24.0, "600 K": 24.7, "1000 K": 24.9}, "isochoric_specific_heat_at_298_K_J_per_g_K": 0.267, "mean_on_site_force_constant_N_per_m": {"La": 68, "Mg": 63, "Pd": 44}, "rms_displacement_along_one_axis_at_298_K_Å": {"La": 0.108, "Mg": 0.115, "Pd": 0.124}, "rms_displacement_along_one_axis_at_0_K_Å": {"La": 0.04, "Mg": 0.062, "Pd": 0.047}, "rms_displacement_by_axis_at_298_K_Å": {"La": {"c": 0.106, "perpendicular to c": 0.109}, "Mg": {"c": 0.119, "perpendicular to c": 0.113}, "Pd": {"c": 0.111, "perpendicular to c": 0.13}}}, "ground_state": {"method": "r²SCAN", "program": "dft", "energy_above_hull_meV_per_atom": 0, "magnetic_order": "none"}, "notes_on_the_results": {"notes": ["The zone's boundary is listed only where a wave doubles the cell. The softest mode there has 59% of its kinetic energy on La and 38% on Pd, and moves the atoms mostly perpendicular to c. La moves furthest.", "The remaining notes are on the crystal's structure and ground state.", "An estimate puts this formula's other structure higher. It rests on a stored DFT result in the DFT code's r²SCAN+rVV10, shifted by a fit to the scale of the DFT code's r²SCAN. Only the shift depends on a structure that a learned potential relaxed."]}, "run_times": {"this_property": ["r²SCAN single point (9 atoms, 576 k-points): 44 s on 4 vCPUs (AMD EPYC).", "r²SCAN single point, 39 runs: from 30 s (9 atoms, 576 k-points) to 5.8 min (36 atoms, 144 k-points) on 16 vCPUs, summing to 85 min.", "phonopy, phonon spectrum and thermal properties from given force constants (9 atoms): 1 s on 4 vCPUs (AMD EPYC).", "phonopy, phonon density of states from given force constants (9 atoms): 1 s on 4 vCPUs (AMD EPYC).", "phonopy, phonon dispersion from given force constants (9 atoms): 1 s on 4 vCPUs (AMD EPYC).", "Together these used 23 vCPU-hours."]}}